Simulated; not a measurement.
{"pair": "S–In", "atomic_numbers": [16, 49], "series": ["Short-range repulsion between S and another atom", "Short-range repulsion between In and another atom"], "about": "The energy of two neutral atoms as they're pushed together, over that of the separate atoms in the same method. It sets how an ion scatters and slows in plasma etching, sputtering and implantation. Each value is that of the lowest electronic state found with the nuclei at rest. A real collision can be too fast to stay in that state, and can eject electrons, and in a solid the neighbours change the last few eV.", "method": "All-electron calculations in PySCF, spin-unrestricted, with scalar relativity (spin-free X2C), Gaussian nuclei, density fitting and no spin–orbit coupling. The basis is Dyall's uncontracted all-electron triple-zeta one, to which we added even-tempered diffuse functions, and d and f functions in its gaps. It has no counterpoise correction. Of the functionals, r²SCAN is the main one, and only ωB97M-V has a term for dispersion.", "search": "At each distance r²SCAN searched the spins and the numbers of filled σ, π, δ and φ orbitals, in the like double-zeta basis, with real orbitals and the symmetry C2v. It moved one electron at a time, tried the neighbouring distances' configurations and orbitals, and tried opposite spins on the two atoms. The other methods ranked up to twelve of its configurations within 2 eV of its lowest, in that basis. Its own lowest few and each of theirs were then run in the triple-zeta basis, where each method gives its lowest. They all start from r²SCAN's orbitals, so they can miss a state that it puts higher or lacks, as where Hartree–Fock would part the two spins further, or slide into another of the same symmetry. No solution's stability was tested, so one may be a saddle point, and too high. For each free atom, up to eight within 2 eV were run in every method. A d-block atom was also run from every high-spin filling of its s and d orbitals, and of their hybrids. Under about 100 eV, Hartree–Fock then made a like search of its own for the pair, and gives the lower of its two results. MP2 and CCSD(T) weren't run on that search's states.", "correlated_methods": "CCSD(T) is unrestricted MP2 in the triple-zeta basis, plus the difference between CCSD(T) and MP2 in the double-zeta one, without its highest empty orbitals. For the pair it's the lowest over the configurations that are lowest in r²SCAN, ωB97M-V or MP2. A run with an amplitude over 0.6 has broken down, and isn't counted, for the pair or for an atom. CCSD(T) also needs the same Hartree–Fock determinant in both bases. So under 100 eV it isn't given where a jump in the difference between their MP2 correlation energies suggests otherwise, as at about 0.2% of points. MP2 and CCSD(T) correlate the outer 35 of the 65 electrons, and are given only at distances where a gap still lies between those and the rest. In MP2 tests of four heavy pairs that freeze shallow shells, that raised the repulsion by up to 4% at 20 to 110 eV, and by up to 16% at a few eV.", "formulas": "ZBL, Kr–C and Molière aren't calculations of this pair. They're the general screened Coulomb formulas that simulators of sputtering and implantation use, with the last two on Firsov's screening length, as in SDTrimSP's manual (Mutzke et al., report IPP 2019-02).", "numerical_checks": "A sample of 89 pairs was searched again, about twice as widely. Atoms with open d shells are the hardest to search, and there is one such atom in 39 of those pairs, and two in 14. Of the sample's 1845 distances, the second search was over 0.05 eV lower at 5 (at worst by 0.08 eV, for Mg–La at 2.2 Å, or 4% of its energy of 2.11 eV), and the first at 4 (at worst by 0.12 eV, for Br–Zr at 2 Å, or 7.1% of its energy of -1.67 eV). At 24 test geometries of 12 pairs, a much finer grid, exact integrals on the same density, and dropping fewer nearly dependent functions each moved r²SCAN's repulsion by at most 0.004 eV, and at most 0.7%.", "lab_check": "This sort of pair hasn't been checked against measurements, which we have only for pairs of noble gases. Pairs of noble gases missed our check against 26 curves of 14 pairs, which were fitted to the scattering of fast beams between 1954 and 1974, and mostly come from one review (Leonas, Sov. Phys. Usp. 15, 266 (1973)). At the middles of those curves, from 0.4 to 78 eV, r²SCAN's closest approach is off by a mean 5.4% (the mark was 5%, the signed mean is +3.7% and the worst 13%), CCSD(T)'s by 5.4% and the ZBL formula's by 9.7%. In its changes between pairs, of a mean 0.61 Å, r²SCAN is off by 21% (the mark was a third), with the right sign in 219 of the 222 over 0.1 Å.", "doubts": ["Some of these results are doubtful; see the notes after them."], "free_atoms_in_r²SCAN": {"S": {"spin": 2, "highest_filled_level_eV": -6.39}, "In": {"spin": 1, "highest_filled_level_eV": -3.06}}, "energies_eV": [{"distance_Å": 0.25, "r²SCAN": 8329.6, "LDA": 8308.7, "PBE0": 8326.0, "ωB97M-V": 8330.6, "Hartree–Fock": 8343.8, "MP2": 8334.0, "CCSD(T)": 8335.7, "ZBL": 8377.3, "Kr–C": 8220.9, "Molière": 8206.4}, {"distance_Å": 0.3, "r²SCAN": 5557.5, "LDA": 5538.8, "PBE0": 5554.8, "ωB97M-V": 5558.7, "Hartree–Fock": 5571.7, "MP2": 5562.1, "CCSD(T)": 5563.8, "ZBL": 5447.1, "Kr–C": 5380.9, "Molière": 5555.7}, {"distance_Å": 0.35, "r²SCAN": 3835.4, "LDA": 3820.4, "PBE0": 3833.2, "ωB97M-V": 3836.3, "Hartree–Fock": 3847.3, "MP2": 3838.7, "CCSD(T)": 3840.0, "ZBL": 3695.8, "Kr–C": 3667.2, "Molière": 3936.6}, {"distance_Å": 0.4, "r²SCAN": 2686.9, "LDA": 2675.1, "PBE0": 2685.5, "ωB97M-V": 2687.9, "Hartree–Fock": 2696.2, "MP2": 2688.4, "CCSD(T)": 2689.8, "ZBL": 2592.4, "Kr–C": 2577.4, "Molière": 2880.6}, {"distance_Å": 0.45, "r²SCAN": 1938.1, "LDA": 1927.3, "PBE0": 1936.9, "ωB97M-V": 1938.9, "Hartree–Fock": 1946.2, "MP2": 1938.5, "CCSD(T)": 1940.2, "ZBL": 1867.7, "Kr–C": 1856.8, "Molière": 2157.5}, {"distance_Å": 0.5, "r²SCAN": 1435.3, "LDA": 1425.7, "PBE0": 1434.1, "ωB97M-V": 1435.9, "Hartree–Fock": 1442.9, "MP2": 1435.5, "CCSD(T)": 1436.8, "ZBL": 1375.5, "Kr–C": 1365.2, "Molière": 1643.9}, {"distance_Å": 0.6, "r²SCAN": 842.6, "LDA": 834.9, "PBE0": 841.8, "ωB97M-V": 843.2, "Hartree–Fock": 849.7, "MP2": 842.8, "CCSD(T)": 843.9, "ZBL": 785.6, "Kr–C": 775.5, "Molière": 989.9}, {"distance_Å": 0.7, "r²SCAN": 509.4, "LDA": 503.4, "PBE0": 508.9, "ωB97M-V": 509.9, "Hartree–Fock": 515.3, "MP2": 509.2, "CCSD(T)": 510.3, "ZBL": 472.7, "Kr–C": 463.8, "Molière": 616.1}, {"distance_Å": 0.8, "r²SCAN": 304.3, "LDA": 299.8, "PBE0": 304.0, "ωB97M-V": 304.8, "Hartree–Fock": 308.6, "MP2": 303.7, "CCSD(T)": 304.7, "ZBL": 295.6, "Kr–C": 288.4, "Molière": 392.3}, {"distance_Å": 0.9, "r²SCAN": 186.0, "LDA": 182.5, "PBE0": 185.9, "ωB97M-V": 186.4, "Hartree–Fock": 189.5, "MP2": 185.3, "CCSD(T)": 186.2, "ZBL": 190.5, "Kr–C": 184.7, "Molière": 253.9}, {"distance_Å": 1.0, "r²SCAN": 117.5, "LDA": 114.7, "PBE0": 117.6, "ωB97M-V": 117.9, "Hartree–Fock": 120.8, "MP2": 116.8, "CCSD(T)": 117.7, "ZBL": 125.8, "Kr–C": 121.0, "Molière": 166.5}, {"distance_Å": 1.1, "r²SCAN": 76.18, "LDA": 73.79, "PBE0": 76.32, "ωB97M-V": 76.58, "Hartree–Fock": 79.4, "MP2": 75.58, "CCSD(T)": 76.41, "ZBL": 84.82, "Kr–C": 80.65, "Molière": 110.2}, {"distance_Å": 1.2, "r²SCAN": 49.92, "LDA": 47.82, "PBE0": 50.08, "ωB97M-V": 50.28, "Hartree–Fock": 53.1, "MP2": 49.39, "CCSD(T)": 50.22, "ZBL": 58.24, "Kr–C": 54.48, "Molière": 73.62}, {"distance_Å": 1.3, "r²SCAN": 32.43, "LDA": 30.56, "PBE0": 32.59, "ωB97M-V": 32.74, "Hartree–Fock": 35.5, "MP2": 31.98, "CCSD(T)": 32.78, "ZBL": 40.65, "Kr–C": 37.2, "Molière": 49.51}, {"distance_Å": 1.4, "r²SCAN": 20.41, "LDA": 18.75, "PBE0": 20.58, "ωB97M-V": 20.69, "Hartree–Fock": 23.32, "MP2": 20.07, "CCSD(T)": 20.79, "ZBL": 28.81, "Kr–C": 25.61, "Molière": 33.49}, {"distance_Å": 1.5, "r²SCAN": 12.09, "LDA": 10.63, "PBE0": 12.26, "ωB97M-V": 12.34, "Hartree–Fock": 14.79, "MP2": 11.86, "CCSD(T)": 12.48, "ZBL": 20.7, "Kr–C": 17.76, "Molière": 22.77}, {"distance_Å": 1.6, "r²SCAN": 6.355, "LDA": 5.07, "PBE0": 6.525, "ωB97M-V": 6.59, "Hartree–Fock": 8.845, "MP2": 6.227, "CCSD(T)": 6.759, "ZBL": 15.06, "Kr–C": 12.38, "Molière": 15.55}, {"distance_Å": 1.8, "r²SCAN": -0.076, "LDA": -1.087, "PBE0": 0.098, "ωB97M-V": 0.141, "Hartree–Fock": 2.083, "MP2": -0.038, "CCSD(T)": 0.331, "ZBL": 8.252, "Kr–C": 6.1, "Molière": 7.338}, {"distance_Å": 2.0, "r²SCAN": -2.652, "LDA": -3.5, "PBE0": -2.477, "ωB97M-V": -2.436, "Hartree–Fock": -0.665, "MP2": -2.512, "CCSD(T)": -2.254, "ZBL": 4.702, "Kr–C": 3.048, "Molière": 3.505}], "closest_approach": {"about": "The turning point of a head-on collision with that energy in the centre-of-mass frame, by interpolating each method's energies.", "values": [{"energy_eV": 1, "distance_Å": {"r²SCAN": 1.751, "LDA": 1.71, "PBE0": 1.758, "ωB97M-V": 1.76, "Hartree–Fock": 1.854, "MP2": 1.751, "CCSD(T)": 1.768, "ZBL": 2.611, "Kr–C": 2.328, "Molière": 2.346}, "formulas'_errors_in_%_of_r²SCAN's_distance": {"ZBL": 49.1, "Kr–C": 32.9, "Molière": 34.0}, "of_the_methods_but_Hartree–Fock": {"spread_in_%_of_r²SCAN's_distance": 3.3, "against_ZBL": "all stop the atoms closer together"}}, {"energy_eV": 3, "distance_Å": {"r²SCAN": 1.683, "LDA": 1.65, "PBE0": 1.688, "ωB97M-V": 1.689, "Hartree–Fock": 1.762, "MP2": 1.681, "CCSD(T)": 1.695, "ZBL": 2.169, "Kr–C": 2.005, "Molière": 2.043}, "formulas'_errors_in_%_of_r²SCAN's_distance": {"ZBL": 28.9, "Kr–C": 19.1, "Molière": 21.4}, "of_the_methods_but_Hartree–Fock": {"spread_in_%_of_r²SCAN's_distance": 2.7, "against_ZBL": "all stop the atoms closer together"}}, {"energy_eV": 10, "distance_Å": {"r²SCAN": 1.532, "LDA": 1.51, "PBE0": 1.535, "ωB97M-V": 1.536, "Hartree–Fock": 1.578, "MP2": 1.529, "CCSD(T)": 1.539, "ZBL": 1.735, "Kr–C": 1.66, "Molière": 1.717}, "formulas'_errors_in_%_of_r²SCAN's_distance": {"ZBL": 13.2, "Kr–C": 8.3, "Molière": 12.1}, "of_the_methods_but_Hartree–Fock": {"spread_in_%_of_r²SCAN's_distance": 1.9, "against_ZBL": "all stop the atoms closer together"}}, {"energy_eV": 30, "distance_Å": {"r²SCAN": 1.317, "LDA": 1.304, "PBE0": 1.319, "ωB97M-V": 1.32, "Hartree–Fock": 1.341, "MP2": 1.314, "CCSD(T)": 1.32, "ZBL": 1.388, "Kr–C": 1.357, "Molière": 1.428}, "formulas'_errors_in_%_of_r²SCAN's_distance": {"ZBL": 5.4, "Kr–C": 3.0, "Molière": 8.4}, "of_the_methods_but_Hartree–Fock": {"spread_in_%_of_r²SCAN's_distance": 1.2, "against_ZBL": "all stop the atoms closer together"}}, {"energy_eV": 100, "distance_Å": {"r²SCAN": 1.037, "LDA": 1.031, "PBE0": 1.037, "ωB97M-V": 1.038, "Hartree–Fock": 1.044, "MP2": 1.035, "CCSD(T)": 1.037, "ZBL": 1.058, "Kr–C": 1.047, "Molière": 1.124}, "formulas'_errors_in_%_of_r²SCAN's_distance": {"ZBL": 2.0, "Kr–C": 1.0, "Molière": 8.4}, "of_the_methods_but_Hartree–Fock": {"spread_in_%_of_r²SCAN's_distance": 0.7, "against_ZBL": "all stop the atoms closer together"}}, {"energy_eV": 300, "distance_Å": {"r²SCAN": 0.803, "LDA": 0.8, "PBE0": 0.803, "ωB97M-V": 0.803, "Hartree–Fock": 0.806, "MP2": 0.802, "CCSD(T)": 0.803, "ZBL": 0.797, "Kr–C": 0.791, "Molière": 0.861}, "formulas'_errors_in_%_of_r²SCAN's_distance": {"ZBL": -0.8, "Kr–C": -1.4, "Molière": 7.3}, "of_the_methods_but_Hartree–Fock": {"spread_in_%_of_r²SCAN's_distance": 0.4, "against_ZBL": "all stop the atoms farther apart"}}, {"energy_eV": 1000, "distance_Å": {"r²SCAN": 0.567, "LDA": 0.565, "PBE0": 0.567, "ωB97M-V": 0.567, "Hartree–Fock": 0.568, "MP2": 0.567, "CCSD(T)": 0.567, "ZBL": 0.556, "Kr–C": 0.554, "Molière": 0.598}, "formulas'_errors_in_%_of_r²SCAN's_distance": {"ZBL": -2.0, "Kr–C": -2.3, "Molière": 5.5}, "of_the_methods_but_Hartree–Fock": {"spread_in_%_of_r²SCAN's_distance": 0.3, "against_ZBL": "all stop the atoms farther apart"}}, {"energy_eV": 3000, "distance_Å": {"r²SCAN": 0.3841, "LDA": 0.3835, "PBE0": 0.384, "ωB97M-V": 0.3842, "Hartree–Fock": 0.3846, "MP2": 0.3842, "CCSD(T)": 0.3843, "ZBL": 0.3789, "Kr–C": 0.378, "Molière": 0.3933}, "formulas'_errors_in_%_of_r²SCAN's_distance": {"ZBL": -1.4, "Kr–C": -1.6, "Molière": 2.4}, "of_the_methods_but_Hartree–Fock": {"spread_in_%_of_r²SCAN's_distance": 0.2, "against_ZBL": "all stop the atoms farther apart"}}]}, "momentum_transfer_cross_section": {"about": "The classical scattering integral of 1 − cos θ over the impact area, at that energy in the centre-of-mass frame, by our own quadrature. A calculated curve counts only where it's positive, so the pair's attraction is left out. The nuclear stopping is the energy that the moving atom loses to one at rest, integrated over the impact area, and so is that area times half its loss in a head-on collision. It's for the elements' mean masses, and leaves out electronic stopping.", "values": [{"energy_eV": 100, "area_Å²": {"r²SCAN": 3.99, "LDA": 3.94, "PBE0": 4.0, "ωB97M-V": 4.0, "Hartree–Fock": 4.07, "MP2": 3.98, "CCSD(T)": 4.0, "ZBL": 4.15, "Kr–C": 4.05, "Molière": 4.61}, "formulas'_errors_in_%_of_r²SCAN's_area": {"ZBL": 4.0, "Kr–C": 1.5, "Molière": 15.4}, "nuclear_stopping": {"S on In": {"energy_in_the_laboratory_eV": 128, "eV_Å²": {"r²SCAN": 174.0, "ZBL": 181.0}}, "In on S": {"energy_in_the_laboratory_eV": 458, "eV_Å²": {"r²SCAN": 624.0, "ZBL": 649.0}}}}, {"energy_eV": 300, "area_Å²": {"r²SCAN": 2.43, "LDA": 2.41, "PBE0": 2.43, "ωB97M-V": 2.43, "Hartree–Fock": 2.44, "MP2": 2.42, "CCSD(T)": 2.43, "ZBL": 2.43, "Kr–C": 2.4, "Molière": 2.82}, "formulas'_errors_in_%_of_r²SCAN's_area": {"ZBL": 0.1, "Kr–C": -1.3, "Molière": 16.0}, "nuclear_stopping": {"S on In": {"energy_in_the_laboratory_eV": 384, "eV_Å²": {"r²SCAN": 318.0, "ZBL": 318.0}}, "In on S": {"energy_in_the_laboratory_eV": 1374, "eV_Å²": {"r²SCAN": 1140.0, "ZBL": 1140.0}}}}, {"energy_eV": 1000, "area_Å²": {"r²SCAN": 1.29, "LDA": 1.28, "PBE0": 1.29, "ωB97M-V": 1.29, "Hartree–Fock": 1.3, "MP2": 1.29, "CCSD(T)": 1.29, "ZBL": 1.23, "Kr–C": 1.22, "Molière": 1.45}, "formulas'_errors_in_%_of_r²SCAN's_area": {"ZBL": -4.5, "Kr–C": -5.3, "Molière": 12.1}, "nuclear_stopping": {"S on In": {"energy_in_the_laboratory_eV": 1279, "eV_Å²": {"r²SCAN": 564.0, "ZBL": 538.0}}, "In on S": {"energy_in_the_laboratory_eV": 4581, "eV_Å²": {"r²SCAN": 2020.0, "ZBL": 1930.0}}}}, {"energy_eV": 3000, "area_Å²": {"r²SCAN": 0.623, "LDA": 0.62, "PBE0": 0.622, "ωB97M-V": 0.623, "Hartree–Fock": 0.624, "MP2": 0.623, "CCSD(T)": 0.623, "ZBL": 0.602, "Kr–C": 0.6, "Molière": 0.677}, "formulas'_errors_in_%_of_r²SCAN's_area": {"ZBL": -3.3, "Kr–C": -3.7, "Molière": 8.7}, "nuclear_stopping": {"S on In": {"energy_in_the_laboratory_eV": 3838, "eV_Å²": {"r²SCAN": 815.0, "ZBL": 789.0}}, "In on S": {"energy_in_the_laboratory_eV": 13744, "eV_Å²": {"r²SCAN": 2920.0, "ZBL": 2820.0}}}}]}, "electronic_states": {"about": "In r²SCAN. The screening is the energy as a share of the bare nuclei's repulsion. The spin is the excess of electrons with one spin over those with the other, or 2S. Where S² is well over S(S + 1), the determinant mixes several spin states, and its spin needn't be the true ground state's. Other methods' spins are given where their lowest configuration's differs. A dipole is positive if the second atom's end is. The next configuration's energy is over the lowest's, and is given only where one that was run lies within 1 eV. It has to differ in its numbers of σ, π, δ or φ electrons, or of doubly filled orbitals.", "values": [{"distance_Å": 0.25, "screening": 0.184, "electrons": "25 σ, 28 π, 12 δ", "spin": 1, "S²": 0.75, "highest_filled_level_eV": -7.02, "dipole_D": -0.69, "starts_tried": 7}, {"distance_Å": 0.3, "screening": 0.148, "electrons": "26 σ, 28 π, 11 δ", "spin": 1, "S²": 0.75, "highest_filled_level_eV": -7.54, "dipole_D": -1.62, "next_configuration_eV": 0.16, "starts_tried": 9}, {"distance_Å": 0.35, "screening": 0.119, "electrons": "26 σ, 28 π, 11 δ", "spin": 1, "S²": 0.75, "highest_filled_level_eV": -4.48, "dipole_D": -2.11, "starts_tried": 13}, {"distance_Å": 0.4, "screening": 0.0952, "electrons": "27 σ, 28 π, 10 δ", "spin": 3, "S²": 3.76, "highest_filled_level_eV": -2.53, "dipole_D": -2.48, "starts_tried": 23}, {"distance_Å": 0.45, "screening": 0.0773, "electrons": "28 σ, 28 π, 9 δ", "spin": 1, "S²": 0.75, "highest_filled_level_eV": -0.45, "dipole_D": -2.22, "next_configuration_eV": 0.42, "starts_tried": 12}, {"distance_Å": 0.5, "screening": 0.0636, "electrons": "28 σ, 29 π, 8 δ", "spin": 1, "S²": 0.76, "highest_filled_level_eV": -2.04, "dipole_D": -2.13, "starts_tried": 9}, {"distance_Å": 0.6, "screening": 0.0448, "electrons": "29 σ, 28 π, 8 δ", "spin": 1, "S²": 0.75, "highest_filled_level_eV": -2.3, "dipole_D": -1.14, "next_configuration_eV": 0.38, "starts_tried": 7}, {"distance_Å": 0.7, "screening": 0.0316, "electrons": "29 σ, 28 π, 8 δ", "spin": 1, "S²": 0.75, "highest_filled_level_eV": -3.41, "dipole_D": 0.23, "starts_tried": 6}, {"distance_Å": 0.8, "screening": 0.0216, "electrons": "29 σ, 28 π, 8 δ", "spin": 1, "S²": 0.75, "highest_filled_level_eV": -3.33, "dipole_D": 1.03, "starts_tried": 6}, {"distance_Å": 0.9, "screening": 0.0148, "electrons": "29 σ, 28 π, 8 δ", "spin": 1, "S²": 0.75, "highest_filled_level_eV": -3.57, "dipole_D": 0.76, "starts_tried": 6}, {"distance_Å": 1.0, "screening": 0.0104, "electrons": "29 σ, 28 π, 8 δ", "spin": 1, "S²": 0.76, "highest_filled_level_eV": -3.77, "dipole_D": 0.51, "starts_tried": 6}, {"distance_Å": 1.1, "screening": 0.00742, "electrons": "29 σ, 28 π, 8 δ", "spin": 1, "S²": 0.76, "highest_filled_level_eV": -3.94, "dipole_D": 0.39, "starts_tried": 6}, {"distance_Å": 1.2, "screening": 0.00531, "electrons": "29 σ, 28 π, 8 δ", "spin": 1, "S²": 0.76, "highest_filled_level_eV": -4.15, "dipole_D": 0.42, "starts_tried": 6}, {"distance_Å": 1.3, "screening": 0.00373, "electrons": "29 σ, 28 π, 8 δ", "spin": 1, "S²": 0.76, "highest_filled_level_eV": -4.42, "dipole_D": 0.58, "starts_tried": 6}, {"distance_Å": 1.4, "screening": 0.00253, "electrons": "29 σ, 28 π, 8 δ", "spin": 1, "S²": 0.76, "highest_filled_level_eV": -4.75, "dipole_D": 0.86, "starts_tried": 6}, {"distance_Å": 1.5, "screening": 0.00161, "electrons": "29 σ, 28 π, 8 δ", "spin": 1, "S²": 0.76, "highest_filled_level_eV": -5.08, "dipole_D": 1.21, "starts_tried": 5}, {"distance_Å": 1.6, "screening": 0.000901, "electrons": "29 σ, 28 π, 8 δ", "spin": 1, "S²": 0.76, "highest_filled_level_eV": -5.4, "dipole_D": 1.61, "starts_tried": 6}, {"distance_Å": 1.8, "screening": -1.22e-05, "electrons": "29 σ, 28 π, 8 δ", "spin": 1, "S²": 0.76, "highest_filled_level_eV": -5.91, "dipole_D": 2.43, "starts_tried": 6}, {"distance_Å": 2.0, "screening": -0.00047, "electrons": "29 σ, 28 π, 8 δ", "spin": 1, "S²": 0.76, "highest_filled_level_eV": -6.28, "dipole_D": 3.2, "starts_tried": 6}]}, "convergence_with_the_basis": [{"distance_Å": 0.4, "r²SCAN_eV": {"double_zeta": 2708.9, "triple_zeta": 2686.9, "quadruple_zeta": 2683.2}, "triple_over_quadruple_in_%": 0.1}, {"distance_Å": 0.8, "r²SCAN_eV": {"double_zeta": 308.1, "triple_zeta": 304.3, "quadruple_zeta": 303.8}, "triple_over_quadruple_in_%": 0.2}, {"distance_Å": 1.3, "r²SCAN_eV": {"double_zeta": 33.2, "triple_zeta": 32.43, "quadruple_zeta": 32.31}, "triple_over_quadruple_in_%": 0.4}, {"distance_Å": 1.6, "r²SCAN_eV": {"double_zeta": 6.573, "triple_zeta": 6.355, "quadruple_zeta": 6.314}, "triple_over_quadruple_in_%": 0.6}], "against_VASP": {"about": "How close VASP's PAW files can come. These are other runs than those above: r²SCAN without spin and with Fermi smearing of 0.3 eV, for the pair and its atoms, so that both codes treat spin and occupations alike. The values are free energies. VASP had its PBE-made files, a cubic box of 11 Å and the stated cutoff. Its error is against PySCF with all electrons, and includes those of its frozen cores, its overlapping spheres, its cutoff and its box, and that of PySCF's basis. The box's reached 3.5% in tests with Cs, at 3 eV. VASP's error is given as a percentage only where the all-electron repulsion is over 3 eV. A null is a run that didn't converge or finish, as VASP's may not where its spheres overlap far.", "values": [{"distance_Å": 0.9, "all_electrons_eV": 186.0, "VASP_eV": {"S and In at 400 eV": 130.6, "S and In_d at 400 eV": 155.6, "S_h and In_sv_GW at 900 eV": 151.6}, "error_in_%": {"S and In at 400 eV": -29.8, "S and In_d at 400 eV": -16.3, "S_h and In_sv_GW at 900 eV": -18.5}}, {"distance_Å": 1.0, "all_electrons_eV": 117.4, "VASP_eV": {"S and In at 400 eV": 99.84, "S and In_d at 400 eV": 108.5, "S_h and In_sv_GW at 900 eV": 105.5}, "error_in_%": {"S and In at 400 eV": -15.0, "S and In_d at 400 eV": -7.6, "S_h and In_sv_GW at 900 eV": -10.2}}, {"distance_Å": 1.1, "all_electrons_eV": 76.09, "VASP_eV": {"S and In at 400 eV": 75.1, "S and In_d at 400 eV": 75.89, "S_h and In_sv_GW at 900 eV": 72.97}, "error_in_%": {"S and In at 400 eV": -1.3, "S and In_d at 400 eV": -0.3, "S_h and In_sv_GW at 900 eV": -4.1}}, {"distance_Å": 1.2, "all_electrons_eV": 49.83, "VASP_eV": {"S and In at 400 eV": 55.11, "S and In_d at 400 eV": 52.24, "S_h and In_sv_GW at 900 eV": 49.32}, "error_in_%": {"S and In at 400 eV": 10.6, "S and In_d at 400 eV": 4.8, "S_h and In_sv_GW at 900 eV": -1.0}}, {"distance_Å": 1.3, "all_electrons_eV": 32.34, "VASP_eV": {"S and In at 400 eV": 38.82, "S and In_d at 400 eV": 34.41, "S_h and In_sv_GW at 900 eV": 32.26}, "error_in_%": {"S and In at 400 eV": 20.0, "S and In_d at 400 eV": 6.4, "S_h and In_sv_GW at 900 eV": -0.3}}, {"distance_Å": 1.4, "all_electrons_eV": 20.35, "VASP_eV": {"S and In at 400 eV": 25.81, "S and In_d at 400 eV": 21.3, "S_h and In_sv_GW at 900 eV": 20.24}, "error_in_%": {"S and In at 400 eV": 26.8, "S and In_d at 400 eV": 4.7, "S_h and In_sv_GW at 900 eV": -0.6}}, {"distance_Å": 1.5, "all_electrons_eV": 12.04, "VASP_eV": {"S and In at 400 eV": 15.9, "S and In_d at 400 eV": 12.23, "S_h and In_sv_GW at 900 eV": 11.91}, "error_in_%": {"S and In at 400 eV": 32.1, "S and In_d at 400 eV": 1.6, "S_h and In_sv_GW at 900 eV": -1.1}}, {"distance_Å": 1.6, "all_electrons_eV": 6.317, "VASP_eV": {"S and In at 400 eV": 8.759, "S and In_d at 400 eV": 6.209, "S_h and In_sv_GW at 900 eV": 6.205}, "error_in_%": {"S and In at 400 eV": 38.6, "S and In_d at 400 eV": -1.7, "S_h and In_sv_GW at 900 eV": -1.8}}, {"distance_Å": 1.8, "all_electrons_eV": -0.119, "VASP_eV": {"S and In at 400 eV": 0.694, "S and In_d at 400 eV": -0.246, "S_h and In_sv_GW at 900 eV": -0.177}}, {"distance_Å": 2.0, "all_electrons_eV": -2.751, "VASP_eV": {"S and In at 400 eV": -2.47, "S and In_d at 400 eV": -2.802, "S_h and In_sv_GW at 900 eV": -2.777}}, {"distance_Å": 2.2, "all_electrons_eV": -3.622, "VASP_eV": {"S and In at 400 eV": -3.514, "S and In_d at 400 eV": -3.642, "S_h and In_sv_GW at 900 eV": -3.635}}]}, "notes_on_the_results": {"doubts": ["At 0.45 Å the outermost electron's level is bound by under 1 eV, if at all, so the basis may hold it too tightly."]}, "run_times": ["a free atom's levels in PySCF, in r²SCAN and then Hartree–Fock, to choose its frozen core, 2 runs (1 atoms): 3 s each on 16 vCPUs (AMD EPYC).", "all-electron runs of a free atom in PySCF: a search of its configurations in r²SCAN, and then LDA, PBE0, ωB97M-V, Hartree–Fock, MP2 and CCSD(T), 2 runs (1 atoms): 11 to 30 s each on 16 vCPUs (AMD EPYC, Intel Xeon).", "all-electron runs of the pair at each distance in PySCF: a search of its configurations in r²SCAN, and then LDA, PBE0, ωB97M-V, Hartree–Fock, MP2 and CCSD(T) (2 atoms): 1,864 s on 32 vCPUs (AMD EPYC).", "a search of the pair's configurations, in all-electron Hartree–Fock in PySCF (2 atoms): 208 s on 16 vCPUs (AMD EPYC).", "all-electron r²SCAN single points without spin in PySCF, of the pair and its atoms (2 atoms): 86 s on 16 vCPUs (Intel Xeon)."]}